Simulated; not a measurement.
{"formula": "AgMoO2(PO4)", "space_group": "P2_1/c", "property": "point defect", "of": {"defect": "Ta on Mo's site", "site": ["Mo", "4e", 0.3759, 0.6019, 0.1311]}, "method": {"name": "DD-RSH-CAM supercell at one k-point, with the atoms held where r²SCAN left them after a search in PBEsol, and corrected for its size", "program": "VASP 6.6.1, with our DFT code for the band gap and the permittivities, and pydefect 0.10.1 for the correction", "known_error": "Four deep acceptors' levels were 0.4 to 1.2 eV deeper than measured."}, "notes": ["VASP then ran DD-RSH-CAM on four of the defect's structures and on the perfect cell, with the atoms held. Those are the states that were stable in r²SCAN or might become so, with any other spin that lay lowest in PBEsol but that neither of the two could hold, and the hybrid hasn't tested any other charge. The valence-band top is the perfect cell's highest level, moved by r²SCAN's step from its k-point to the true top, and the gap of 4.8 eV is DD-RSH-CAM's by our DFT code. DD-RSH-CAM's share of exact exchange falls from 100% at short range to 23% at long range, which is the inverse of the crystal's electronic permittivity, and is half way between at 0.4 Å. Where a band edge is made of d levels whose shell isn't full, DD-RSH-CAM's gap can be far too wide: by 1 to 3 eV in the monoxides from MnO to NiO (Liu et al., 2020, J. Phys.: Condens. Matter 32, 015502). In our tests it is 0.7 eV too wide in TiO₂, whose shell is empty, and in LiCoO₂, whose cobalt has no moment, it is 6.5 eV where HSE06 gives 4.2.", "Where Ta has a partly filled d or f shell, its levels are less sure, since its structures and spins come from semilocal functionals, and a hybrid too can misplace such a shell.", "Only the nearest neighbours are listed, so longer bonds may be left out.", "The remaining notes are on the crystal's structure and ground state.", "r²SCAN puts Cu's and Ag's filled d levels too high, so such a compound's gap is typically 0.8 to 1.5 eV too narrow, and can close."], "caution": "Some of these results are doubtful; see the notes after them.", "structure": {"cell": {"a": 6.346, "b": 11.924, "c": 13.408, "beta": 115.66}, "sites": [["Ag", "4e", 0.0829, 0.213, 0.1255], ["Ag", "4e", 0.3725, 0.7019, 0.8587], ["Mo", "4e", 0.1438, 0.1014, 0.8851], ["Mo", "4e", 0.3759, 0.6019, 0.1311], ["P", "4e", 0.1897, 0.1129, 0.4356], ["P", "4e", 0.3663, 0.5414, 0.6233], ["O", "4e", 0.0373, 0.1644, 0.7556], ["O", "4e", 0.0626, 0.5683, 0.1208], ["O", "4e", 0.1072, 0.9613, 0.8581], ["O", "4e", 0.1492, 0.6164, 0.5959], ["O", "4e", 0.1957, 0.2374, 0.4656], ["O", "4e", 0.2741, 0.6752, 0.0078], ["O", "4e", 0.2918, 0.0704, 0.0624], ["O", "4e", 0.2955, 0.096, 0.3526], ["O", "4e", 0.3342, 0.0509, 0.5429], ["O", "4e", 0.444, 0.7037, 0.2316], ["O", "4e", 0.4765, 0.1083, 0.9174], ["O", "4e", 0.4961, 0.5248, 0.7476]], "relaxed_in": "r²SCAN", "starting_structure": "a calculated one from the Materials Project"}, "values": {"host_band_gap_eV": 4.83, "stable_charges": [0, -1], "transition_levels": [{"charges": "0/-1", "above_valence_band_eV": 2.02, "below_conduction_band_eV": 2.81}]}, "ground_state": {"method": "r²SCAN", "program": "our DFT code", "energy_above_hull_meV_per_atom": 0, "magnetic_order": "none"}, "notes_on_the_results": {"notes": ["Charges from +1 to −1 were calculated, in a supercell of 144 atoms whose images lie 12.7 Å apart. There, at one mean-value k-point, away from Γ, VASP relaxed ten defect structures with PBEsol, and then, with r²SCAN, the best at each charge that the defect held. A relaxation stops, often at its first step in the second functional, once it is predicted to gain under 4 meV more in the first or 8 meV in the second, and that gain is counted. One that runs out of steps may have up to 50 meV left. The size correction (after Kumagai and Oba) uses a static permittivity of 12.9 to 18.3 by axis. Of two sites it is on the one that is lowest at a charge of −1, by 0.21 eV in PBEsol. Its other charges were started only there, and on another site its levels may differ.", "As the Fermi level rises through the gap, the defect's charge goes from 0 to −1. (0/−1) lies 2.02 eV above the valence-band top and 2.81 eV below the conduction-band bottom. No positive state was found to be stable in the gap.", "Counting from the valence-band top, the study from r²SCAN's energies, in HSE06's gap of 3.4 eV, has (+1/0) unsettled at 0.53 eV; (0/−1) at 1.29 eV. That puts (0/−1) 2.06 eV below HSE06's conduction-band bottom. That study's energy at a charge of 0 isn't plain r²SCAN's, whose self-interaction tends to spread a carrier. The trapped hole's energy is taken from its orbital, as calculated in the same structure without that carrier.", "At a charge of −1, it has 6 O at 1.82 to 2.18 Å, where Mo had 6 O at 1.72 to 2.13 Å. At a charge of 0, with one unpaired electron and 79% of the atoms' spin on one O and one Ag, it has 6 O at 1.80 to 2.17 Å, where Mo had 6 O at 1.72 to 2.13 Å.", "At a charge of 0, DD-RSH-CAM leaves a force of 2.9 eV/Å, net of any in the perfect cell, on an atom, so that state might gain up to some tenths of an eV by relaxing. With self-interaction taken out, the study in r²SCAN traps a hole 1.29 eV from the valence-band top, at a charge of 0. Methods can differ by half an eV or more on such a carrier, even on one structure."]}, "run_times": {"this_property": ["Our DFT code, r²SCAN DFPT permittivity and Born charges with their ground state (72 atoms, 20 k-points, further k-points of its own for the field's response): 5.1 min on 16 vCPUs (Intel Xeon).", "Our DFT code, RPA@r²SCAN dielectric matrix at one q-point with its ground state (72 atoms, 2 k-points, 3,815 empty bands, 100 eV screening cutoff): 13 min on 16 vCPUs (Intel Xeon).", "Our DFT code, DD-RSH-CAM single point (72 atoms, 6 k-points): 4.5 min on 32 vCPUs (Intel Xeon).", "Our DFT code, DD-RSH-CAM's screened stand-in single point with band energies (72 atoms, 6 k-points, bands at 1 k-point): 7.2 min on 32 vCPUs (Intel Xeon).", "Our DFT code, r²SCAN single point (72 atoms, 12 k-points): 20 s on 16 vCPUs (Intel Xeon).", "Our DFT code, HSE06 single point with band energies (72 atoms, 6 k-points, bands at 1 k-point): 4.4 min on 32 vCPUs (Intel Xeon).", "Our DFT code, r²SCAN single point with band energies (72 atoms, 24 k-points, bands at 4 k-points): 16 s on 16 vCPUs (AMD EPYC).", "Our DFT code, r²SCAN DFPT Γ-point phonons, permittivity and Born charges with their ground state (72 atoms, 20 k-points, further k-points of its own for the field's response): 19 min on 16 vCPUs (Intel Xeon).", "pydefect, finite-size charge corrections, 20 runs: 2 to 3 s each on 4 vCPUs, summing to 47 s.", "Its runs, timed or not, include those on the perfect crystal, and the semilocal search for the defect's structures."]}}